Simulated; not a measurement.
{"formula": "BeAl6O10", "space_group": "P2_1/c", "property": "relaxed structure and ground state", "method": {"name": "BEEF-vdW", "program": "VASP 6.6.1", "in_general": "The crystal is relaxed with density functional theory in VASP, a plane-wave PAW code, using BEEF-vdW, a nonlocal van der Waals functional that was trained on molecules, solids and surfaces, with spin. DFT starts from a learned potential's guess (PET-MAD or PET-OMat) where that lies near the starting structure, and from the starting structure too where the guess goes far. A few collinear magnetic orders are tried wherever a moment survives, and the relaxation keeps the starting symmetry unless such an order lowers it. All this is at 0 K, for perfectly ordered crystals, without zero-point energy, spin–orbit coupling or a Hubbard U. VASP gives the energies, forces and stresses, and our own optimiser moves the atoms and the cell, with the stress corrected for the finite cutoff."}, "structure": {"cell": {"a": 9.025, "b": 13.98, "c": 9.659, "beta": 90.03}, "sites": [["Be", "4e", 0.1562, 0.145, 0.1253], ["Be", "4e", 0.3438, 0.6458, 0.3727], ["Al", "4e", 0.059, 0.1498, 0.4584], ["Al", "4e", 0.1222, 0.6403, 0.5454], ["Al", "4e", 0.1288, 0.5413, 0.2795], ["Al", "4e", 0.1295, 0.7486, 0.2949], ["Al", "4e", 0.1408, 0.5416, 0.8076], ["Al", "4e", 0.1461, 0.1556, 0.7901], ["Al", "4e", 0.3529, 0.6553, 0.0392], ["Al", "4e", 0.365, 0.0393, 0.0296], ["Al", "4e", 0.3658, 0.0425, 0.5589], ["Al", "4e", 0.3708, 0.2484, 0.0458], ["Al", "4e", 0.3774, 0.1403, 0.2949], ["Al", "4e", 0.4431, 0.649, 0.705], ["O", "4e", 0.0005, 0.0592, 0.8511], ["O", "4e", 0.0042, 0.743, 0.6317], ["O", "4e", 0.0086, 0.0502, 0.3621], ["O", "4e", 0.009, 0.6556, 0.8701], ["O", "4e", 0.0194, 0.6466, 0.3771], ["O", "4e", 0.2414, 0.6487, 0.7109], ["O", "4e", 0.2445, 0.0554, 0.7095], ["O", "4e", 0.2456, 0.1499, 0.9707], ["O", "4e", 0.2443, 0.238, 0.2054], ["O", "4e", 0.2482, 0.556, 0.447], ["O", "4e", 0.2492, 0.054, 0.1994], ["O", "4e", 0.2527, 0.6513, 0.2187], ["O", "4e", 0.2551, 0.7385, 0.4545], ["O", "4e", 0.2591, 0.552, 0.9609], ["O", "4e", 0.2605, 0.15, 0.4608], ["O", "4e", 0.4806, 0.1489, 0.1289], ["O", "4e", 0.4915, 0.1531, 0.6212], ["O", "4e", 0.4932, 0.5499, 0.6077], ["O", "4e", 0.496, 0.2432, 0.3835], ["O", "4e", 0.4971, 0.5596, 0.1044]], "relaxed_in": "BEEF-vdW", "starting_structure": "a measured one from the Crystallography Open Database", "before_relaxation": {"space_group": "P2_1/c", "cell": {"a": 8.924, "b": 13.812, "c": 9.548, "beta": 90.03}, "sites": [["Be", "4e", 0.1557, 0.1441, 0.1254], ["Be", "4e", 0.3444, 0.645, 0.3722], ["Al", "4e", 0.0586, 0.1494, 0.4588], ["Al", "4e", 0.1229, 0.6407, 0.5451], ["Al", "4e", 0.1289, 0.5412, 0.2797], ["Al", "4e", 0.1301, 0.7484, 0.2944], ["Al", "4e", 0.1405, 0.542, 0.8074], ["Al", "4e", 0.1456, 0.1559, 0.7904], ["Al", "4e", 0.3535, 0.6554, 0.0389], ["Al", "4e", 0.3653, 0.0397, 0.0301], ["Al", "4e", 0.3657, 0.0426, 0.5586], ["Al", "4e", 0.3702, 0.2484, 0.0456], ["Al", "4e", 0.3768, 0.1405, 0.2951], ["Al", "4e", 0.4433, 0.6489, 0.7055], ["O", "4e", 0.0005, 0.059, 0.852], ["O", "4e", 0.0046, 0.7432, 0.6312], ["O", "4e", 0.008, 0.0497, 0.3624], ["O", "4e", 0.0087, 0.6556, 0.8692], ["O", "4e", 0.02, 0.6464, 0.3767], ["O", "4e", 0.2416, 0.6487, 0.7108], ["O", "4e", 0.245, 0.0557, 0.7097], ["O", "4e", 0.2454, 0.1501, 0.9704], ["O", "4e", 0.2447, 0.2379, 0.206], ["O", "4e", 0.2482, 0.5555, 0.4472], ["O", "4e", 0.2492, 0.0535, 0.1999], ["O", "4e", 0.2531, 0.651, 0.2179], ["O", "4e", 0.2548, 0.7387, 0.4546], ["O", "4e", 0.259, 0.552, 0.961], ["O", "4e", 0.2604, 0.1498, 0.461], ["O", "4e", 0.4797, 0.1485, 0.1285], ["O", "4e", 0.4919, 0.1533, 0.6204], ["O", "4e", 0.4936, 0.5497, 0.608], ["O", "4e", 0.4957, 0.2431, 0.3832], ["O", "4e", 0.4972, 0.5592, 0.1052]]}}, "values": {"volume_Å3_per_atom": 8.96, "density_g_per_cm3": 3.61, "formation_energy_eV_per_atom": -2.999, "band_gap_eV": 5.4, "least_direct_gap_eV": 5.41, "magnetic_order": "none"}, "measured": ["The calculation began from the structure of COD 1531069 (Alimpiev et al., Journal of Crystal Growth, 2002)."], "notes_on_the_results": {"notes": ["Relaxed BeAl₆O₁₀: space group P2_1/c, 136 atoms in the primitive cell, 8.96 Å³ per atom, 3.61 g/cm³", "Neighbours: Be1 and Be2 have 4 O at 1.58 to 1.72 Å [BeO₄ tetrahedron, angles 97 to 122°]. Al1 and Al12 have 4 O at 1.73 to 1.82 Å [AlO₄ tetrahedron, angles 106 to 117°]. Al2, Al3, Al4, Al8, Al10 and Al11 have 6 O at 1.84 to 2.09 Å [AlO₆ octahedron, uneven bonds, angles 79 to 104°]. Al5, Al6, Al7 and Al9 have 6 O at 1.83 to 2.09 Å [AlO₆ octahedron, uneven bonds, angles 76 to 105°]. O1, O2, O4, O17, O19 and O20 have 4 Al at 1.77 to 2.09 Å. O3 and O18 have 3 Al at 1.73 to 1.86 Å. O5, O8, O9, O10, O11, O12, O13 and O16 have 1 Be at 1.58 to 1.72 Å and 3 Al at 1.86 to 2.09 Å. O6 and O15 have 4 Al at 1.82 to 2.02 Å. O7 and O14 have 3 Al at 1.83 to 1.89 Å. The shortest Be–Al distance is 2.52 Å and Al–Al 2.73 Å.", "Formation energy: −2.999 eV per atom, from hcp Be (space group P6_3/mmc), fcc Al (space group Fm-3m) and O₂ molecules.", "Magnetism: no moments survive from a start with parallel spins.", "Band gap (BEEF-vdW): 5.40 eV, indirect, from a point near k = (0.17, 0, 0.33) to Γ. At their nearest, the two edges' k-points lie 0.25 Å⁻¹ apart. The least direct gap is 5.41 eV, at Γ. Here k is in the reciprocal axes of the conventional cell."]}, "run_times": {"this_calculation": ["The learned potential PET-MAD, first guess at the structure, which DFT may not use (136 atoms): 37 s on 4 vCPUs (AMD EPYC).", "VASP, BEEF-vdW single point, 2 runs (136 atoms): 15 min (4 k-points, spin-polarised, light settings) and 31 min (24 k-points) on 32 vCPUs (AMD EPYC).", "The learned potential PET-OMat, finite-difference Hessian to precondition DFT's relaxation (136 atoms): 90 s on 4 vCPUs (AMD EPYC).", "VASP, BEEF-vdW relaxation (136 atoms, 4 k-points, 5 steps): 43 min on 32 vCPUs (AMD EPYC).", "VASP, BEEF-vdW single point with band energies (136 atoms, 8 k-points, bands at 56 k-points): 96 min on 32 vCPUs (AMD EPYC).", "Together these used 100 vCPU-hours."]}}